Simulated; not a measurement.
{"subject": "Segregation of P to the coincidence interface of Rh(111) with N-terminated TiN(111)", "series": ["Guests at the coincidence interface of Rh(111) with N-terminated TiN(111), in which the guest changes", "P at the interfaces of Rh (fcc), in which the other material or the faces that meet changes"], "method": "Plane-wave PAW r²SCAN, at a cutoff of 510 eV, with no spin–orbit coupling, zero-point energy or entropy. The periodic cell has 187 sites and one guest for every 1.00 nm² of the interface, 10.7 Å from its images. Its size is fixed, and its second interface, whose atoms are held, is 12.7 Å away across the Rh. The learned potential PET-MAD proposed forms at the interface from 72 starts. r²SCAN relaxed 8 of those forms, mostly the likeliest to be lowest. The perfect crystal, in a cell of 108 sites, was searched likewise. The starts had the guest both on sites and in holes, and an atom that it replaces goes to the perfect crystal. A guest beside a vacancy wasn't tried, and a large one may lie lower there. Nor was it tried on the sites of the TiN or inside that, where it may lie lower. Relaxations ran to 0.015 eV/Å, looser than the program's default, on 4 k-points with a Gaussian smearing of 0.25 eV. Each energy is a single point on 25 k-points, at a smearing of 0.15 eV, with a search for lower electronic states, extrapolated to no smearing. In those the program solves a few k-points and interpolates to the rest, which isn't its default, and the search's trials take a coarser mesh. The other cells' meshes are about as dense. The other methods are such single points on r²SCAN's lowest structures, scaled to their own volume of Rh: PBEsol (480 eV, lengths × 0.9943) and RPBE (480 eV, lengths × 1.0142). Neighbours are an element's atoms up to 1.25 times as far as its nearest. A segregation energy is a form's energy less that of the guest's lowest form in the perfect crystal, so a negative one means that the interface binds it. Whether the guest would dissolve or precipitate isn't tested.", "known_errors": "In our tests on 6 cases at interfaces, twice the area moved the lowest segregation energy by 0.04 eV on average (8% of the mean size, and at most 0.11 eV), and the change in the work of separation by 0.07 eV on average (8% of the mean size, and at most 0.18 eV). Harder searches on other potentials found a form over 0.05 eV lower, in the bulk or at the interface, in none of 20 random cases, and on the faces in 4 of 20. None of those tests had a compound wire or SiO2. ", "lab_check": "Too few measurements could be compared to pass or fail our segregation energies at interfaces. Against the only one, a loosely measured enthalpy at Al's interface with Al₂O₃, r²SCAN bound the guest too weakly, by 57% of the measured size.", "clean_interface": {"method": "r²SCAN", "surface_cells_of_wire_and_partner": [16, 13], "angle_between_their_shortest_lattice_vectors_deg": 13.9, "wire_strain_percent": 0, "partner_principal_strains_percent": [-0.4, -0.4], "wire_thickness_A": 12.7, "partner_thickness_A": 8.9, "wire_atoms_in_a_full_layer": 16, "wire_atoms_added_at_the_interface": 0, "wires_outer_layers": [{"atoms": 16, "spacing_from_the_partners_first_layer_A": 1.83}], "pairs_across_the_interface": {"Rh-N": {"shortest_A": 1.98, "within_2.56_A": {"pairs_per_nm2": 19.0, "mean_A": 2.12}}, "Rh-Ti": {"shortest_A": 2.86, "within_3.62_A": {"pairs_per_nm2": 33.0, "mean_A": 3.22}}}, "work_of_separation_J_m2": 2.13, "work_of_parting_one_layer_within_the_wire_J_m2": 4.41, "found_by": "learned potentials' searches over translations and the number of the wire's atoms, with the lowest forms relaxed in r²SCAN. The orientation and termination were chosen, and the interface was kept sharp."}, "in_the_perfect_crystal": [{"form": "in place of Rh", "r²SCAN": {"site_without_the_guest": {"neighbours": "12 Rh at a mean 2.69 Å", "Voronoi_volume_A3": 13.7}, "guest_to_neighbours_A": {"Rh": [2.51, 2.52, 2.52, 2.54, 2.65, 2.65, 2.69, 2.69, 2.81, 2.82, 2.83, 2.85]}, "guest_Voronoi_volume_A3": 13.4, "largest_move_of_the_host_A": 0.03, "guest_Bader_charge_e": -0.08}}, {"form": "interstitial", "r²SCAN": {"nearest_site_of_the_clean_cell_A": 1.9, "guest_to_neighbours_A": {"Rh": [2.15, 2.15, 2.15, 2.15, 2.15, 2.15]}, "guest_Voronoi_volume_A3": 9.9, "largest_move_of_the_host_A": 0.25, "guest_Bader_charge_e": 0.57, "above_the_lowest_eV": 1.03}}], "at_the_interface": [{"form": "in place of Rh, 0.9 Å from the plane", "such_places_per_nm2": 3.0, "r²SCAN": {"site_without_the_guest": {"neighbours": "1 N at a mean 2.13 Å, 9 Rh at a mean 2.69 Å and 1 Ti at a mean 2.86 Å", "Voronoi_volume_A3": 12.9}, "guest_off_that_site_A": 0.58, "guest_to_neighbours_A": {"Rh": [2.32, 2.33, 2.34, 2.37, 2.38, 2.4, 2.91], "N": [2.85, 3.03, 3.08]}, "guest_Voronoi_volume_A3": 12.4, "largest_move_of_the_host_A": 0.58, "guest_Bader_charge_e": 0.17, "segregation_energy_eV": -1.02}}, {"form": "in place of Rh, 1.5 Å from the plane (the tightest site)", "such_places_per_nm2": 3.0, "r²SCAN": {"site_without_the_guest": {"neighbours": "2 N at a mean 2.25 Å, 9 Rh at a mean 2.70 Å and 1 Ti at a mean 2.87 Å", "Voronoi_volume_A3": 12.8}, "guest_off_that_site_A": 0.65, "guest_to_neighbours_A": {"Rh": [2.29, 2.3, 2.3, 2.31, 2.32, 2.63, 2.86], "N": [2.93, 2.93, 3.47, 3.65]}, "guest_Voronoi_volume_A3": 12.5, "largest_move_of_the_host_A": 0.43, "guest_Bader_charge_e": 0.19, "segregation_energy_eV": -1.01}}, {"form": "in place of Rh, 0.9 Å from the plane", "such_places_per_nm2": 3.0, "r²SCAN": {"site_without_the_guest": {"neighbours": "1 N at a mean 2.14 Å and 9 Rh at a mean 2.68 Å", "Voronoi_volume_A3": 13.0}, "guest_off_that_site_A": 0.59, "guest_to_neighbours_A": {"Rh": [2.31, 2.32, 2.35, 2.37, 2.41, 2.42], "N": [2.87, 3.09, 3.12]}, "guest_Voronoi_volume_A3": 12.5, "largest_move_of_the_host_A": 0.52, "guest_Bader_charge_e": 0.16, "segregation_energy_eV": -0.88}}, {"form": "in place of Rh, 1.5 Å from the plane", "such_places_per_nm2": 3.0, "r²SCAN": {"site_without_the_guest": {"neighbours": "1 N at a mean 2.00 Å and 9 Rh at a mean 2.69 Å", "Voronoi_volume_A3": 13.1}, "guest_off_that_site_A": 0.68, "guest_to_neighbours_A": {"Rh": [2.24, 2.27, 2.29, 2.32, 2.48, 2.51], "N": [2.74, 3.18]}, "guest_Voronoi_volume_A3": 12.4, "largest_move_of_the_host_A": 0.9, "guest_Bader_charge_e": 0.19, "segregation_energy_eV": -0.5}}, {"form": "in place of Rh, 0.9 Å from the plane", "such_places_per_nm2": 3.0, "r²SCAN": {"site_without_the_guest": {"neighbours": "1 N at a mean 2.00 Å and 9 Rh at a mean 2.68 Å", "Voronoi_volume_A3": 13.0}, "guest_off_that_site_A": 0.46, "guest_to_neighbours_A": {"N": [1.71]}, "guest_Voronoi_volume_A3": 12.2, "largest_move_of_the_host_A": 0.23, "guest_Bader_charge_e": 0.76, "segregation_energy_eV": -0.28}}, {"form": "in place of Rh, 1.0 Å from the plane", "such_places_per_nm2": 1.0, "r²SCAN": {"site_without_the_guest": {"neighbours": "1 N at a mean 1.98 Å and 9 Rh at a mean 2.68 Å", "Voronoi_volume_A3": 12.9}, "guest_to_neighbours_A": {"N": [1.71]}, "guest_Voronoi_volume_A3": 12.4, "largest_move_of_the_host_A": 0.12, "guest_Bader_charge_e": 0.69, "segregation_energy_eV": -0.24}}, {"form": "in place of Rh, 3.1 Å from the plane (the roomiest site)", "such_places_per_nm2": 3.0, "r²SCAN": {"site_without_the_guest": {"neighbours": "12 Rh at a mean 2.69 Å", "Voronoi_volume_A3": 13.8}, "guest_off_that_site_A": 0.4, "guest_to_neighbours_A": {"Rh": [2.38, 2.4, 2.42, 2.54, 2.64, 2.65, 2.69, 2.78, 2.87, 2.93]}, "guest_Voronoi_volume_A3": 13.4, "largest_move_of_the_host_A": 0.09, "guest_Bader_charge_e": -0.02, "segregation_energy_eV": -0.18}}], "lowest_form": {"segregation_energy_eV": {"r²SCAN": -1.02, "PBEsol": -0.56, "RPBE": -1.12}, "agreement": "The methods agree on the sign. In r²SCAN, PBEsol and RPBE the interface binds the guest. They span 0.56 eV, or 50% of the largest."}, "cohesion": {"method": "The cell is parted between its two materials by 13 Å of vacuum, with a dipole correction, and relaxed. The change in the work of separation is the guest's energy on the faces less that in its lowest form at the interface (Rice and Wang's measure), so a positive one strengthens it and a negative one embrittles it. This is ideal brittle parting, with no plasticity, and it matters only as far as the guest gathers there. r²SCAN relaxed 5 of the potential's forms on the faces. The two materials stay joined at the cell's second interface.", "lab_check": "This sort missed its lab check, of the sign of a guest's effect on adhesion. With the guest in the lowest form that counted on either face, r²SCAN (in some cases r²SCAN+rVV10) had the right sign in 12 of 13 cases where it lowers a measured adhesion, and in 6 of 11 where it raises one (3 of 11 before we found values on oxides' faces unsound, and stopped counting them). With the guest kept on the wire's face those were 9 of 13 and 9 of 11. Most of the measurements are loose, and a bare face can be far more reactive than a real one.", "doubts": ["Some of these results are doubtful; see the notes after them."], "with_the_guest_on_the_face_of_the_wire": {"form": "added, 1.6 Å beyond the outermost plane of the face of Rh", "r²SCAN": {"guest_to_neighbours_A": {"Rh": [2.23, 2.23, 2.23]}, "largest_move_of_the_host_A": 0.12, "guest_Bader_charge_e": 0.15, "change_in_work_function_eV": 0.04, "segregation_energy_eV": -1.9}, "change_in_work_of_separation_eV_per_guest": {"r²SCAN": -0.88, "PBEsol": -1.18, "RPBE": -0.7}, "at_this_coverage": {"r²SCAN": {"J_m2": -0.14, "percent_of_the_clean_work": -6.6}}, "agreement": "The methods agree on the sign. In r²SCAN, PBEsol and RPBE it lowers the work of separation of the interface. They span 0.48 eV, or 41% of the largest."}, "with_the_guest_on_the_face_of_the_other_material": {"form": "added, 0.9 Å beyond the outermost plane of the face of TiN", "r²SCAN": {"guest_to_neighbours_A": {"N": [1.74, 1.74, 1.74]}, "largest_move_of_the_host_A": 0.26, "guest_Bader_charge_e": 2.21, "change_in_work_function_eV": -0.76, "segregation_energy_eV": -1.32}, "change_in_work_of_separation_eV_per_guest": {"r²SCAN": -0.3, "PBEsol": -1.36, "RPBE": -0.1}, "at_this_coverage": {"r²SCAN": {"J_m2": -0.05, "percent_of_the_clean_work": -2.3}}, "agreement": "The methods agree on the sign. In r²SCAN, PBEsol and RPBE it lowers the work of this parting, which isn't the easiest. They span 1.26 eV, or 93% of the largest."}, "notes_on_the_results": {"doubts": ["In r²SCAN, on the faces, the cell without the guest is magnetic, which may be an artefact."]}}, "structure": {"about": "The lowest form at the interface, relaxed in r²SCAN, in Å, from the guest outwards. The interface is normal to z.", "cell": [[10.749, 0.0, 0.0], [-5.375, 9.309, 0.0], [-5.375, 3.103, 21.653]], "atoms": "P 0.00 0.00 0.00; Rh -1.06 1.97 0.62; Rh 0.01 -1.53 -1.75; Rh 1.33 0.84 -1.73; Rh -1.40 0.80 -1.73; Rh -1.24 -1.97 0.52; Rh 2.33 -0.08 0.56; N -0.38 1.40 2.45; Rh 1.51 2.42 0.54; Rh 1.41 -2.50 0.57; Rh -2.90 0.09 0.52; N 1.69 -0.71 2.41; N -1.15 -1.45 2.46; Ti 0.05 -0.25 3.45; Rh 2.68 -1.54 -1.65; Rh -2.72 -1.50 -1.68; Rh 0.00 3.13 -1.65; N 2.51 2.13 2.32; N -3.22 0.67 2.42; Rh 1.34 -0.71 -3.88; Rh -1.37 -0.72 -3.89; Rh -0.03 1.62 -3.88; N 0.86 -3.57 2.29; Rh -1.33 -3.78 -1.68; Ti 0.87 2.60 3.37; Ti -2.00 1.92 3.36; Rh 3.95 0.83 -1.66; Rh -2.69 3.08 -1.66; Rh 1.38 -3.87 -1.68; Ti -2.81 -0.99 3.35; Ti 2.94 0.44 3.36; Rh 2.69 3.19 -1.67; Rh -4.11 0.81 -1.69; Ti 2.09 -2.38 3.36; Ti -0.81 -3.15 3.31; Rh 0.08 4.63 0.51; Rh -4.05 -2.28 0.49; Rh 4.01 -2.39 0.51; Rh -4.13 2.34 0.48; N -2.41 3.58 2.38; N 0.44 4.27 2.44; Rh -0.01 -3.06 -3.90; N 1.30 0.93 4.72; N -1.60 0.20 4.72; Rh 2.68 1.64 -3.89; Rh -2.74 1.62 -3.89; N 0.47 -1.95 4.70; Rh -2.56 4.44 0.55; Rh 5.17 0.01 0.51; N 4.61 -0.03 2.43; Rh -2.59 -4.49 0.50; N -4.08 -2.18 2.47; N 3.77 -2.85 2.44; Rh 2.67 -3.05 -3.85; Rh 4.00 -0.70 -3.85; Rh -2.71 -3.04 -3.86; Rh -4.06 -0.71 -3.86; Rh 1.32 3.94 -3.86; Rh -1.37 3.93 -3.85; N -0.78 3.07 4.72; Rh 5.34 -1.51 -1.67; Rh 4.03 -3.88 -1.66; N 3.36 -1.22 4.71; N -2.42 -2.67 4.71; Ti -1.21 4.79 3.34; Ti -4.87 1.15 3.32; Rh -0.03 0.08 -6.07; Ti -0.36 1.38 5.94; Ti -1.17 -1.49 5.91; Ti 1.72 -0.74 5.94; Ti 5.02 -1.68 3.36; Ti -3.69 -3.86 3.35; N -3.68 2.36 4.66; N 2.12 3.77 4.70; N -5.35 2.79 2.31; Rh -5.42 3.16 -1.66; N -4.49 -0.51 4.71; Rh 1.33 -2.24 -6.06; Ti -4.10 4.05 3.24; Rh -1.37 -2.25 -6.07; Rh 2.66 0.08 -6.06; Rh -2.72 0.06 -6.06; Rh 1.31 2.41 -6.06; Rh -1.38 2.40 -6.06; Ti -3.23 0.69 5.89; Ti 2.52 2.10 5.92; Rh -4.05 3.93 -3.86; Rh -5.41 1.62 -3.86; Ti 0.88 -3.63 5.87; Rh -5.31 4.71 0.47; N 0.07 -0.28 7.13; Rh -6.69 2.46 0.59; Rh 5.35 -3.04 -3.86; Ti 0.45 4.25 5.90; Ti -2.45 3.55 5.88; Ti -4.08 -2.19 5.89; N -2.85 5.22 4.67; Ti 3.75 -2.90 5.90; Rh -0.03 -4.58 -6.05; Rh 4.01 -2.24 -6.04; N -2.02 1.87 7.10; N 0.88 2.57 7.13; Rh 4.00 2.41 -6.06; Rh -4.06 2.40 -6.05; N -2.83 -1.00 7.07; N 2.95 0.43 7.13; N -0.76 -3.16 7.09; N 2.12 -2.45 7.10; Rh 6.71 -3.82 -1.67; N 5.42 -3.38 4.72; Rh 2.67 -4.57 -6.04; Rh 5.34 0.07 -6.06; N -6.57 1.64 4.69; Rh 1.31 0.87 -8.22; Rh -0.03 -1.48 -8.25; Rh -1.35 0.87 -8.25; Ti -5.31 2.83 5.87; Ti -6.99 3.27 3.35; Ti -6.15 -0.02 5.89; N -1.20 4.72 7.08; Ti -1.58 0.12 8.46; N -5.73 4.50 4.65; Ti 0.51 -2.01 8.41; N -4.91 1.16 7.08; Ti 1.30 0.89 8.55; Rh -6.73 3.95 -3.85; Rh 2.64 -1.43 -8.24; Rh -2.69 -1.49 -8.25; N 5.02 -1.72 7.06; Rh -0.05 3.21 -8.24; Ti -0.81 3.02 8.41; N -4.08 4.01 7.09; Rh 1.30 -3.79 -8.22; Ti -2.42 -2.72 8.42; Rh -1.39 -3.83 -8.23; Ti 3.40 -1.22 8.46; Rh -4.03 0.87 -8.23; Rh 4.01 0.88 -8.25; Rh 2.64 3.17 -8.25; Rh -2.72 3.21 -8.22; N -7.43 4.96 2.43; Rh 5.35 -4.57 -6.06; Rh 6.69 -2.25 -6.06; Ti -3.67 2.32 8.41; Ti -4.46 -0.53 8.42; N -1.17 -1.56 9.35; N -0.41 1.36 9.47; N 1.75 -0.82 9.47; Rh 3.97 -3.75 -8.23; N -3.23 0.65 9.35; Rh 5.34 -1.42 -8.25; N 2.56 2.13 9.47; Ti -2.83 5.18 8.41; N 0.42 4.26 9.35; Rh -5.40 3.19 -8.22; N -4.07 -2.21 9.30; N -2.43 3.52 9.48; N -6.96 3.29 7.10; N 3.78 -2.91 9.35; Rh 1.23 -0.65 -10.43; Ti 5.41 -3.39 8.42; Rh 0.00 1.72 -10.43; Rh -1.38 -0.73 -10.48; Ti -7.38 4.94 5.89; Ti -6.54 1.65 8.41; Rh -0.11 -3.05 -10.40; Rh -2.64 1.70 -10.40; Rh 2.67 1.60 -10.43; Rh 8.03 -4.57 -6.05; Rh 2.57 -2.93 -10.40; Ti -5.72 4.48 8.41; N -6.09 -0.03 9.35; N -5.30 2.80 9.48; Rh 4.04 -0.62 -10.48; Rh 6.65 -3.80 -8.25; Rh 1.30 -5.32 -10.38; Rh 5.43 1.64 -10.40; N -4.49 5.66 9.48; Rh 5.28 -2.89 -10.40; Rh 3.97 -5.22 -10.40; Rh 6.79 -0.67 -10.40; Ti -8.67 3.77 8.46; N -9.04 5.44 7.06; N -7.39 4.93 9.35; Rh 7.96 -3.09 -10.40; Rh 6.62 -5.29 -10.48; Rh 9.35 -5.41 -10.40"}, "run_times": ["relaxations with the learned potential PET-MAD, which propose the guest's sites, 3 runs (108 to 187 atoms): 115 to 571 s each on 16 vCPUs (AMD EPYC, Intel Xeon).", "r²SCAN relaxation, 3 runs (108 to 109 atoms): 135 to 437 s each on 8 vCPUs (AMD EPYC, Intel Xeon).", "r²SCAN single point, with a search for lower electronic states, in the DFT code, 11 runs (108 to 188 atoms): 35 to 181 s each on one H200.", "r²SCAN single point, with a search for lower electronic states, in the DFT code, 5 runs (108 to 187 atoms): 464 to 1,971 s each on 16 vCPUs (AMD EPYC, Intel Xeon).", "PBEsol stresses of the perfect crystal, for its lattice, in the DFT code (1 atoms): 6 s on 16 vCPUs (AMD EPYC).", "PBEsol single point, with a search for lower electronic states, in the DFT code (108 atoms): 154 s on 16 vCPUs (AMD EPYC).", "PBEsol single point, with a search for lower electronic states, in the DFT code (108 atoms): 25 s on one H100.", "RPBE stresses of the perfect crystal, for its lattice, in the DFT code (1 atoms): 5 s on 16 vCPUs (AMD EPYC).", "RPBE single point, with a search for lower electronic states, in the DFT code (108 atoms): 328 s on 16 vCPUs (AMD EPYC).", "RPBE single point, with a search for lower electronic states, in the DFT code, 7 runs (108 to 188 atoms): 24 to 78 s each on one H200.", "r²SCAN relaxation, 8 runs (187 to 188 atoms): 14 to 25 s each on one H200.", "r²SCAN relaxation, 12 runs (187 to 188 atoms): 209 to 853 s each on 16 vCPUs (AMD EPYC, Intel Xeon).", "r²SCAN single point, with a search for lower electronic states, in the DFT code, in which at least one calculation stopped for want of memory (187 atoms): 2,617 s on 16 vCPUs (AMD EPYC).", "PBEsol single point, with a search for lower electronic states, in the DFT code, 6 runs (187 to 188 atoms): 34 to 75 s each on one H200."]}